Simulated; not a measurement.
{"formula": "Al2SbAs", "space_group": "I-42d", "property": "point defect", "of": {"defect": "Sb on Al's site"}, "method": {"name": "HSE06 supercell at one k-point, with the atoms held where r²SCAN+rVV10 left them after a search in PBEsol, and corrected for its size", "program": "VASP 6.6.1, with our DFT code for the band gap and the permittivities, and pydefect 0.10.1 for the correction", "known_error": "This sort of defect wasn't checked systematically, but donors' levels deeper than 0.1 eV were 0.3 eV from measured ones on average, and anion vacancies' 0.5 eV."}, "notes": ["Charges from +2 to −2 were calculated, in a supercell of 48 atoms whose images lie 11.1 Å apart. There, at one mean-value k-point, away from Γ, VASP relaxed 16 defect structures with PBEsol, and then, with r²SCAN+rVV10, the best at each charge that the defect held. A relaxation stops, often at its first step in the second functional, once it is predicted to gain under 4 meV more in the first or 8 meV in the second, and that gain is counted. One that runs out of steps may have up to 50 meV left. The size correction (after Kumagai and Oba) uses a static permittivity of 11.0 to 11.1 by axis.", "Only the nearest neighbours are listed, so longer bonds may be left out.", "The remaining notes are on the crystal's structure and ground state.", "The gap in r²SCAN+rVV10 is typically 20 to 30% too narrow, by our tests.", "With spin–orbit coupling a gap in r²SCAN+rVV10 is usually too narrow, so it needn't be nearer the real one than the gap without."], "values": {"host_band_gap_eV": 1.83, "stable_charges": [2, 1, 0], "transition_levels": [{"charges": "+2/+1", "above_valence_band_eV": 0.66, "below_conduction_band_eV": 1.17}, {"charges": "+1/0", "above_valence_band_eV": 1.06, "below_conduction_band_eV": 0.77}]}, "structure": {"cell": {"a": 5.914, "c": 11.784}, "sites": [["Al", "8d", 0.2763, 0.25, 0.125], ["Sb", "4a", 0, 0, 0], ["As", "4b", 0, 0, 0.5]], "relaxed_in": "r²SCAN+rVV10", "starting_structure": "a calculated one from the Alexandria database"}, "ground_state": {"method": "r²SCAN+rVV10", "program": "our DFT code", "energy_above_hull_meV_per_atom": 18, "magnetic_order": "none"}, "notes_on_the_results": {"notes": ["VASP then ran HSE06 on five of the defect's structures and on the perfect cell, with the atoms held. Those are the states that were stable in r²SCAN or might become so, and the hybrid hasn't tested any other charge. The valence-band top is the perfect cell's highest level, moved by r²SCAN's step from its k-point to the true top, and the gap of 1.8 eV is HSE06's by our DFT code. These values leave out spin–orbit coupling, which narrows the ground state's gap by 0.14 eV.", "As the Fermi level rises through the gap, the defect's charge goes from +2 to +1, then 0. (+2/+1) lies 0.66 eV above the valence-band top and 1.17 eV below the conduction-band bottom. (+1/0) lies 1.06 eV above the valence-band top and 0.77 eV below the conduction-band bottom. No negative state was found to be stable in the gap (though the crossing (0/−1) lies only 0.07 eV inside the conduction band).", "Counting from the valence-band top, the study from r²SCAN+rVV10's energies, in the same gap, has (+2/+1) at 0.55 eV; (+1/0) at 0.97 eV; (0/−1) at 1.80 eV.", "At a charge of +2, it has 2 As at 2.64 Å and 2 Sb at 2.82 Å, where Al had 2 As at 2.47 Å and 2 Sb at 2.65 Å. At a charge of +1, with one unpaired electron and 76% of the atoms' spin on two As and two Sb, it has 2 As at 2.72 Å and 2 Sb at 2.86 Å, where Al had 2 As at 2.47 Å and 2 Sb at 2.65 Å. At a charge of 0, it has 2 As at 2.78 Å and 2 Sb at 2.89 Å, where Al had 2 As at 2.47 Å and 2 Sb at 2.65 Å, and lies 0.3 Å off the site."]}, "run_times": {"this_property": ["Our DFT code, r²SCAN single point, 2 runs (8 atoms): 6 s (75 k-points) and 6 s (200 k-points) on 4 vCPUs.", "Our DFT code, r²SCAN single point with band energies, 3 runs (8 atoms): from 7 s (75 k-points, bands at 49 k-points) to 8 s (5×5×5 k-mesh, bands at 4 k-points) on 4 vCPUs, summing to 22 s.", "Our DFT code, HSE06 single point with band energies (8 atoms, 75 k-points, bands at 2 k-points): 37 s on 16 vCPUs (AMD EPYC).", "Our DFT code, r²SCAN DFPT Γ-point phonons, permittivity and Born charges with their ground state (8 atoms, 75 k-points, 7×7×7 k-mesh for the density and further k-points of its own for the field's response): 34 s on 16 vCPUs (AMD EPYC).", "pydefect, finite-size charge corrections, 20 runs: 2 to 4 s each on 4 vCPUs (AMD EPYC), summing to 53 s.", "Its runs, timed or not, include those on the perfect crystal, and the semilocal search for the defect's structures."]}}